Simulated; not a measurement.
{"formula": "Bi4Al7CrO18", "space_group": "P2", "property": "band gap", "method": {"name": "HSE06, without phonons or spin–orbit coupling, but for the values that name the coupling", "program": "dft", "known_error": "In our tests on 44 magnetic insulators of 3d metals, HSE06 missed the measured gap, mostly an edge of absorption, by 0.7 eV on average, and was usually too wide."}, "notes": ["The least direct gap is taken within one spin.", "Excitations within a partly filled d shell can absorb light far below this gap.", "That is with the moments along c, and is only an estimate, since a magnet's band edges may be other states in the two methods.", "Coordinates of k are in the reciprocal axes of the conventional cell.", "The remaining notes are on the crystal's structure and ground state.", "r²SCAN+U can choose the wrong magnetic order, or give one to a crystal that really has none."], "caution": "The crystal's structure or ground state is in some doubt; see the notes after the results.", "values": {"band_gap_eV": 3.62, "gap_type": "indirect", "valence_top_at": "Γ", "conduction_bottom_at": "zone-boundary point k = (0, 0.5, 0)", "least_direct_gap_eV": 3.68, "least_direct_gap_at": "zone-boundary point k = (0, 0.5, 0)", "band_gap_with_spin_orbit_eV": 3.46, "sizes_of_the_largest_moments_within_atomic_spheres_μB": {"Cr": 2.43}}, "structure": {"cell": {"a": 7.76, "b": 5.742, "c": 8.148, "beta": 90.08}, "sites": [["Bi", "2e", 0.1703, 0.0003, 0.6687], ["Bi", "2e", 0.327, 0, 0.1669], ["Al", "1a", 0, 0.2636, 0], ["Al", "1a", 0, 0.7408, 0], ["Al", "1d", 0.5, 0.7408, 0.5], ["Al", "2e", 0.1464, 0.5033, 0.3379], ["Al", "2e", 0.3505, 0.5044, 0.8403], ["Cr", "1d", 0.5, 0.2599, 0.5], ["O", "1b", 0, 0.5021, 0.5], ["O", "1c", 0.5, 0.5098, 0], ["O", "2e", 0.1237, 0.7512, 0.2059], ["O", "2e", 0.1265, 0.2537, 0.2068], ["O", "2e", 0.1375, 0.5023, 0.9149], ["O", "2e", 0.1417, 0.0021, 0.933], ["O", "2e", 0.3539, 0.9923, 0.4315], ["O", "2e", 0.3596, 0.5125, 0.4108], ["O", "2e", 0.3708, 0.2518, 0.7133], ["O", "2e", 0.3719, 0.7504, 0.7072]], "relaxed_in": "r²SCAN+U (U = 1 eV on Cr)", "starting_structure": "a calculated one from the Materials Project"}, "ground_state": {"method": "r²SCAN+U", "program": "dft", "energy_above_hull_meV_per_atom": 0, "band_gap_eV": 2.54, "band_gap_with_spin_orbit_eV": 2.38, "magnetic_order": "ferromagnetic", "kind_of_order_is_decided_in_this_method": false}, "notes_on_the_results": {"notes": ["Both edges belong to the majority spin.", "The gap with spin–orbit coupling is HSE06's, less the 0.16 eV that the coupling takes from the gap in r²SCAN+U on this structure.", "The remaining notes are on the crystal's structure and ground state.", "The magnetic order is undecided, since the lowest states are too close to rank with confidence.", "The gap depends on the order: in r²SCAN+U and on the same k-points, another state, with opposed spins and no net moment, has a gap that is 0.09 eV wider."]}, "run_times": {"this_property": ["HSE06 single point with band energies (30 atoms, 24 k-points, bands at 5 k-points, spin-polarised): 88 s on 16 vCPUs (AMD EPYC)."]}}